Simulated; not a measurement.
{"formula": "Ba3Rh2Ga4", "space_group": "C2/m", "property": "orbital make-up of the electronic states", "method": {"name": "r²SCAN, with Löwdin's projections of the states", "program": "our DFT code", "known_error": "In our tests on 61 crystals, our DFT code and VASP agreed within 0.05 eV on a centre and 1 point on a share nine times in ten, but another choice of orbitals often changes a share by 10 to 60% of itself, and typically moves a centre by 0.1 eV, or by 0.3 for an early metal's d and 0.7 for a metal's p."}, "notes": ["Our DFT code projects the states on free atoms' orbitals, made orthogonal by Löwdin's method, and our own script averages over energy, so counts and shares are approximate.", "A shell's centre is the mean energy of the middle 80% of its filled states, over all its element's atoms, and its marks are the means around their 10% and 90% points. Its count includes its share of the bonds, so a formally empty shell has one too.", "Energies are from the Fermi level, and states are counted down to −12 eV, or −17 for Ba 5p, Ga 4s and Ga 4p. A shell may have gaps between its marks, so its centre is a mean and needn't be a level. Weight in a distant band can pull a mark far out, and the centre too.", "Densities of states are of both spins, and are converged to about 5%, except beside narrow peaks and in dips. Those at the Fermi level are averaged over about 0.1 eV, so beside a steep edge they take in its tail.", "The rest of the states lies in shells that aren't named, such as most elements' outer s, or in no orbital, as between the atoms. Most metals' empty p shells aren't projected on, so their neighbours' counts and shares take in part of that weight.", "The empty d shell of Ba is projected on for the shares, and not for the counts.", "The d shell of Ba is wide enough to take in part of the neighbours' states, so its weight at the Fermi level can be too high.", "These states are calculated without spin–orbit coupling, which would split Ba 5p."], "values": {"filled_shells": {"Ba 5p": {"electrons_per_atom": 5.9, "centre_eV": -13.82, "lower_mark_eV": -14.3, "upper_mark_eV": -13.2}, "Rh 4d": {"electrons_per_atom": 8.5, "centre_eV": -2.26, "lower_mark_eV": -3.7, "upper_mark_eV": -1.1}, "Ga 4s": {"electrons_per_atom": 1.4, "centre_eV": -6.04, "lower_mark_eV": -7.3, "upper_mark_eV": -2.7}, "Ga 4p": {"electrons_per_atom": 2.4, "centre_eV": -1.9, "lower_mark_eV": -6.4, "upper_mark_eV": -0.3}}, "states_at_the_fermi_level_per_eV_per_atom": 0.63, "mean_states_per_eV_per_atom_in_ranges_from_the_fermi_level": {"−1.5 to 0 eV": 0.6, "−0.3 to 0 eV": 0.64, "0 to 0.3 eV": 0.57, "0 to 1.5 eV": 0.63}, "shares_at_the_fermi_level_percent": {"Ga 4p": 41, "Ba 5d": 29, "Rh 4d": 18, "Ga 4s": 4, "the rest": 7}, "states_at_the_fermi_level_per_eV_per_atom_of_its_element": {"Ba 5d": 0.55, "Rh 4d": 0.52, "Ga 4s": 0.055, "Ga 4p": 0.59}}, "structure": {"cell": {"a": 12.315, "b": 4.557, "c": 8.662, "beta": 103.36}, "sites": [["Ba", "2a", 0, 0, 0], ["Ba", "4i", 0.3948, 0, 0.3129], ["Rh", "4i", 0.2966, 0, 0.6373], ["Ga", "4i", 0.1362, 0, 0.3976], ["Ga", "4i", 0.2776, 0, 0.9174]], "relaxed_in": "r²SCAN", "starting_structure": "a calculated one from the Alexandria database"}, "ground_state": {"method": "r²SCAN", "program": "our DFT code", "energy_above_hull_meV_per_atom": 90, "magnetic_order": "none"}, "notes_on_the_results": {"notes": ["Within 1.5 eV of the Fermi level the density of states, per eV and atom and averaged over about 0.1 eV, is highest (0.77) at +0.50 eV. Within 1.5 eV of the Fermi level it is lowest (0.40) at −1.45 eV."]}, "run_times": {"this_property": ["Our DFT code, r²SCAN single point with density of states, 2 runs (9 atoms, 320 k-points, 2,048-point k-mesh for the density of states): 50 to 66 s each on 16 vCPUs (AMD EPYC).", "Of these, the runs added for the analysis of the shells (methods run: r²SCAN) used 13 vCPU-minutes.", "Of these, the runs added for the analysis of the Fermi level (methods run: r²SCAN) used 18 vCPU-minutes.", "A calculation may also rest on runs that weren't added for it."]}}